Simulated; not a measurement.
{"formula": "Sr3Sn2As4", "space_group": "P2_1/c", "property": "Bader charges", "method": {"name": "r²SCAN+rVV10, with Bader's analysis of the density", "program": "our DFT code", "known_error": "In our tests on over 100 crystals, our DFT code's and VASP's mean charges of an element differed by 0.01 e in the median, and by about 0.3 e at most, in perchlorates, where our DFT code's match a calculation with all the electrons."}, "notes": ["Sites are numbered by element in the order of the structure's list, and are given only where an element's atoms differ by 0.05 e or more.", "A Bader charge is not an oxidation state: in a salt it's usually smaller, and in an alloy it also counts how the atoms share the space.", "Our own script averages the atoms' charges, and gives any maximum of the density on a bond between two like atoms of a non-metal or metalloid to those atoms.", "The values leave out spin–orbit coupling."], "caution": "The crystal's structure or ground state is in some doubt; see the notes after the results.", "values": {"mean_charges_e": {"Sr": 1.45, "Sn": 0.54, "As": -1.36}, "charges_of_unlike_sites_e": {"As1": -1.49, "As2": -1.24, "As3": -1.2, "As4": -1.51}, "mean_basin_volumes_Å3": {"Sr": 20.5, "Sn": 24.7, "As": 38.6}}, "structure": {"cell": {"a": 7.716, "b": 19.201, "c": 7.724, "beta": 111.97}, "sites": [["Sr", "4e", 0.2119, 0.1824, 0.009], ["Sr", "4e", 0.2592, 0.0607, 0.511], ["Sr", "4e", 0.263, 0.5615, 0.5058], ["Sn", "4e", 0.2069, 0.6223, 0.0288], ["Sn", "4e", 0.3206, 0.7436, 0.9102], ["As", "4e", 0.0045, 0.0544, 0.7588], ["As", "4e", 0.0227, 0.6826, 0.2224], ["As", "4e", 0.4745, 0.1949, 0.7721], ["As", "4e", 0.4913, 0.0634, 0.2464]], "relaxed_in": "r²SCAN+rVV10", "starting_structure": "a calculated one from the Materials Project"}, "ground_state": {"method": "r²SCAN+rVV10", "program": "our DFT code", "energy_above_hull_meV_per_atom": 0, "magnetic_order": "none"}, "notes_on_the_results": {"notes": ["The remaining notes are on the crystal's structure and ground state.", "Learned potentials relaxed some other structures of this formula and put them higher, and DFT didn't calculate them, so one may still be lower.", "At its size, the gap in r²SCAN+rVV10 is typically 20 to 40% too narrow, by our tests, and can be under half the real one."]}, "run_times": {"this_property": ["Our DFT code, r²SCAN+rVV10 single point with Bader charges (36 atoms, 48 k-points): 61 s on 16 vCPUs (AMD EPYC)."]}}